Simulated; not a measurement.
{"formula": "C14H11CrNO2", "space_group": "P-1", "property": "effective masses", "method": {"name": "r²SCAN+rVV10 without spin–orbit coupling or phonons, as the bare bands' conductivity masses, averaged over each edge's carriers at 300 K", "program": "The DFT code and BoltzTraP2 26.3.1"}, "notes": ["A carrier's mass is the harmonic mean over directions.", "The distance to the next band is the least at one k-point, among the states within 0.1 eV of the edge.", "A density-of-states mass gives the effective density of states at 300 K, and can lie under the conductivity mass where a band isn't parabolic.", "Values are capped at 50 mₑ. A heavier mass is only rough, and the interpolation's noise can make it far too light.", "Coordinates of k are in the reciprocal axes of the conventional cell."], "caution": "Some of these results are doubtful; see the notes after them.", "values": {"electron_mass_mₑ": 11, "electron_masses_by_direction_mₑ": {"at 6° from [101]": 5.1, "at 9° from [10−1]": 15, "normal to the ac plane": "over 50"}, "electron_density_of_states_mass_mₑ": 9.3, "effective_density_of_conduction_states_at_300_K_per_cm3": 7.1e+20, "conduction_bottom_at": "near k = (0.13, 0, 0.33)", "distance_to_the_next_conduction_band_eV": 0.02, "hole_mass_mₑ": 29, "hole_masses_by_direction_mₑ": {"at 24° from [1−10]": 17, "at 12° from c": 30, "at 29° from [111]": "over 50"}, "hole_density_of_states_mass_mₑ": 16, "effective_density_of_valence_states_at_300_K_per_cm3": 1.6e+21, "valence_top_at": "zone-boundary point k = (0, 0.5, 0)", "distance_to_the_next_valence_band_eV": 0.0}, "structure": {"cell": {"a": 7.48, "b": 8.264, "c": 9.599, "alpha": 90.41, "beta": 111.61, "gamma": 92.77}, "sites": [["N", "2i", 0.0955, 0.0042, 0.2699], ["H", "2i", 0.0181, 0.4031, 0.2436], ["H", "2i", 0.2646, 0.8002, 0.7424], ["H", "2i", 0.2545, 0.0531, 0.5932], ["H", "2i", 0.2696, 0.8154, 0.9266], ["H", "2i", 0.2822, 0.3561, 0.5924], ["H", "2i", 0.2968, 0.077, 0.0542], ["H", "2i", 0.3162, 0.3808, 0.0482], ["H", "2i", 0.323, 0.5186, 0.821], ["H", "2i", 0.3599, 0.9029, 0.3397], ["H", "2i", 0.3784, 0.423, 0.3423], ["H", "2i", 0.4493, 0.8354, 0.6082], ["Cr", "2i", 0.0579, 0.2193, 0.7651], ["C", "2i", 0.0024, 0.1442, 0.2428], ["C", "2i", 0.0898, 0.6921, 0.1446], ["C", "2i", 0.1001, 0.2952, 0.2674], ["C", "2i", 0.0988, 0.6925, 0.4047], ["C", "2i", 0.2144, 0.8703, 0.8165], ["C", "2i", 0.2801, 0.1233, 0.6952], ["C", "2i", 0.2809, 0.0455, 0.8261], ["C", "2i", 0.2895, 0.0165, 0.3214], ["C", "2i", 0.2941, 0.2951, 0.6945], ["C", "2i", 0.2996, 0.3061, 0.3219], ["C", "2i", 0.3024, 0.1375, 0.9561], ["C", "2i", 0.3134, 0.3093, 0.9526], ["C", "2i", 0.3174, 0.3877, 0.8241], ["C", "2i", 0.3954, 0.1629, 0.3493], ["O", "2i", 0.1883, 0.632, 0.0908], ["O", "2i", 0.1966, 0.6282, 0.5127]], "relaxed_in": "r²SCAN+rVV10", "starting_structure": "a measured one from the Crystallography Open Database"}, "ground_state": {"method": "r²SCAN+rVV10", "program": "dft", "energy_above_hull_meV_per_atom": 282, "magnetic_order": "none"}, "notes_on_the_results": {"notes": ["Electrons, whose edge lies at a point near k = (0.13, 0, 0.33): 5.07 mₑ at 6° from [101], 15.2 at 9° from [10−1] and 62 normal to the ac plane, with a harmonic mean of 10.7. Their density-of-states mass, with all bands and valleys, is 9.31 mₑ. At the edge's own wavevector, the next band lies 0.18 eV higher. Among the states within 0.1 eV of the edge, that vertical distance falls to about 0.02 eV.", "Holes, whose edge lies at the zone-boundary point k = (0, 0.5, 0): 17.3 mₑ at 24° from [1−10], 30.1 at 12° from c and 87 at 29° from [111], with a harmonic mean of 29.2. Their density-of-states mass, with all bands and valleys, is 16.0 mₑ. At the edge's own wavevector, the next band lies 0.06 eV lower. Among the states within 0.1 eV of the edge, that vertical distance falls to zero.", "HSE06 puts the valence top near k = (−0.11, 0.38, 0.06), so the holes' masses may differ from these.", "The remaining notes are on the crystal's structure and ground state.", "In our tests on crystals of molecules, so narrow a gap in r²SCAN+rVV10 was typically 25 to 40% narrower than HSE06's."], "on_the_method": {"known_error": "We have no test on crystals of molecules or on bands as narrow as its electrons' and holes', whose masses depend strongly on the functional, and whose real carriers often hop as small polarons."}}, "run_times": {"this_property": ["r²SCAN+rVV10 single point with band energies, 6 runs (58 atoms, 3×3×3 k-mesh): from 7 s (bands at 2 k-points) to 93 s (bands at 320 k-points) on 16 vCPUs, summing to 4.1 min.", "BoltzTraP2, band interpolation and Boltzmann transport (58 atoms, 8 bands, 332 irreducible k-points): 8 s on 4 vCPUs (AMD EPYC).", "Together these used 67 vCPU-minutes."]}}